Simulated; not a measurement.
{"formula": "La4As2PSe", "space_group": "P2/m", "property": "relaxed structure and formation energy", "method": {"name": "r²SCAN+rVV10", "program": "dft", "known_error": "On compounds with a large volume per atom in our tests, it missed measured formation enthalpies by 0.06 eV per atom and volumes by 1.7% on average. Its competing phases and elements may have used one too. Put on one zero, their energies agreed within 0.13 meV per atom in nine of ten, but about one magnetic run in fifty ended in another state."}, "notes": ["A learned potential took the relaxation's first steps, and DFT finished it. No distortion of lower symmetry was looked for, except any that an order of spins or orbitals brings, so the crystal may be unstable against one.", "The hull is built from a list of measured and predicted phases of these elements, in the same method. Most of those were relaxed by a learned potential and then loosely by DFT, which in a few left the potential's cell as it was.", "The states at the Fermi level are averaged over about 0.1 eV.", "A label such as La1 counts that element's sites, in the structure's order.", "The formation energy is relative to double hcp La, grey As, black P (measured enthalpies usually start from red P or else from white P, which lies higher) and trigonal Se.", "Our list of phases has no other structure of this formula, so none was compared."], "structure": {"cell": {"a": 7.482, "b": 4.326, "c": 7.5, "beta": 109.44}, "sites": [["La", "2m", 0.2516, 0, 0.7561], ["La", "2n", 0.2467, 0.5, 0.2425], ["As", "1a", 0, 0, 0], ["As", "1f", 0, 0.5, 0.5], ["P", "1e", 0.5, 0.5, 0], ["Se", "1g", 0.5, 0, 0.5]], "relaxed_in": "r²SCAN+rVV10", "before_relaxation": {"source": "a calculated one from the Alexandria database", "space_group": "P2/m", "cell": {"a": 7.498, "b": 4.337, "c": 7.518, "beta": 109.4}, "sites": [["La", "2m", 0.2522, 0, 0.7565], ["La", "2n", 0.2473, 0.5, 0.2423], ["As", "1a", 0, 0, 0], ["As", "1f", 0, 0.5, 0.5], ["P", "1e", 0.5, 0.5, 0], ["Se", "1g", 0.5, 0, 0.5]]}}, "values": {"formation_energy_eV_per_atom": -1.988, "energy_above_hull_meV_per_atom": 6, "cohesive_energy_eV_per_atom": 5.65, "band_gap_eV": 0.0, "states_at_fermi_level_per_eV_per_atom": 0.26, "unenhanced_sommerfeld_coefficient_mJ_per_K2_per_mol_of_atoms": 0.6, "density_g_per_cm3": 5.91, "volume_Å3_per_atom": 28.62, "magnetic_order": "none", "dimensions_of_bonding": 3, "is_polar": false, "nearest_neighbours_Å": {"La–As": 3.03, "La–P": 3.03, "La–Se": 3.09}, "neighbours": {"La1": "3 As (1 at 3.03 and 2 at 3.08 Å), 2 P at 3.04 Å and 1 Se at 3.09 Å [LaAs₃P₂Se octahedron]", "La2": "3 As (2 at 3.03 and 1 at 3.08 Å), 1 P at 3.03 Å and 2 Se at 3.09 Å [LaAs₃PSe₂ octahedron]", "As1": "6 La at 3.03 Å", "As2": "6 La at 3.08 Å", "P": "6 La (2 at 3.03 and 4 at 3.04 Å)", "Se": "6 La at 3.09 Å"}, "lowest_mixture_of_other_formulas": [{"formula": "La4AsP2Se", "space_group": "P2/m", "share_of_atoms": 0.5, "formation_energy_eV_per_atom": -1.995, "structure_is_from": "Alexandria"}, {"formula": "La3As2Se", "space_group": "Immm", "share_of_atoms": 0.25, "formation_energy_eV_per_atom": -2.037, "structure_is_from": "Alexandria"}, {"formula": "La6As5Se", "space_group": "C2/m", "share_of_atoms": 0.25, "formation_energy_eV_per_atom": -1.95, "structure_is_from": "Alexandria"}], "energy_above_that_mixture_meV_per_atom": 6}, "notes_on_the_results": {"notes": ["Through its 3 As, 2 P and 1 Se, La1 shares edges with 12 La, and corners with 6 La (La–As/P/Se–La 180°). Through its 3 As, 1 P and 2 Se, La2 shares edges with 12 La, and corners with 6 La (La–As/P/Se–La 180°).", "No lower state came from starting with parallel spins."]}, "run_times": {"relaxation_and_ground_state": ["The learned potential PET-MAD, first guess at the structure, which DFT may not use (8 atoms): 10 s on 4 vCPUs (AMD EPYC).", "r²SCAN+rVV10 single point, 2 runs (8 atoms): 16 s (128 k-points, light settings) and 18 s (48 k-points, spin-polarised) on 4 vCPUs (AMD EPYC).", "r²SCAN+rVV10 single point, 3 runs (8 atoms): from 8 s (128 k-points, spin-polarised, light settings) to 10 s (384 k-points) on 16 vCPUs (AMD EPYC), summing to 26 s.", "r²SCAN+rVV10 relaxation (8 atoms, 168 k-points, 4 steps): 21 s on 16 vCPUs (AMD EPYC).", "r²SCAN+rVV10 single point with band energies (8 atoms, 224 k-points, bands at 297 k-points): 16 s on 16 vCPUs (AMD EPYC).", "Together these used 20 vCPU-minutes."]}}